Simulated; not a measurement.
{"formula": "CuMnCr4S8", "space_group": "F-43m", "property": "lattice thermal conductivity", "of": {"temperature_K": 600}, "method": {"name": "the phonons' Boltzmann equation with three-phonon, four-phonon and isotope scattering but none by electrons or spins, and wave-like tunnelling between branches, on forces from r²SCAN", "program": "The DFT code, phono3py 4.13 and FourPhonon 1.3, with our own scripts for the force constants", "known_error": "In our test on six metals, against the lattice's part in published calculations that have the electrons' scattering, three came within 15% and three were about 2 to 4 times too high, and four carbides and nitrides that we checked for their high values were 4 to 9 times too high."}, "notes": ["The crystal is taken as perfectly ordered, and any mixing of its elements on one kind of site, as in a solid solution, would usually lower the conductivity, and greatly if their masses differ widely.", "The conductivity is a mean over directions, for the perfect lattice as it is at 0 K, whether or not that survives to this temperature.", "The force constants were fitted to the forces in 56 randomly displaced supercells, without the long-range forces of Born charges, which need a gap.", "The forces are those of the ferromagnetic state that was calculated, at 0 K. Heat that the spins carry is left out, and so is their scattering of phonons. That scattering would lower the lattice's part, above all where the spins are disordered.", "In r²SCAN the crystal has no gap, or one of under 0.1 eV. Heat that electrons carry, which is most of a good metal's, is left out, and so is their scattering of phonons. In our test, InAs, InSb and black phosphorus, whose calculated gaps are under 0.1 eV, came within 13% of their measured conductivities. Cu, TiC and θ-TaN came within 15% of the lattice's part in published calculations that have that scattering, but W was 4 times as high. Al was about 2 to 3.5 times as high as published even without it. TiN, HfN, TaC and NbC, which were checked for their high values, were 4 to 9 times as high as published lattice parts.", "The strongest bonds set the cubic forces' share, which says little of a loosely held atom.", "The carriers' medians are weighted by the heat that each mode carries, and that of the free path needn't be the product of the other two. These medians follow whichever modes still carry the heat, so more scattering can raise them.", "Branches are counted from the lowest at each wavevector.", "The phonons' mesh has 729 wavevectors, and a listed mode's share of the heat is that of all its equivalent wavevectors together. The modes nearest Γ also stand for the longer waves that the mesh misses, so their shares, and those of the lowest frequencies, depend on the mesh.", "Tunnelling between branches is in the conductivity, and is left out of the shares of the heat and of the medians.", "An element's sites are numbered in the order in which the structure lists them.", "The heat capacity and the diffusivity too are the vibrations' alone.", "The supercells' electrons are smeared by 0.2 eV, which weakens any anomaly that comes from the Fermi surface.", "Wavevectors q are in the reciprocal axes of the conventional cell.", "The remaining notes are on the crystal's structure and ground state.", "Without a U, r²SCAN can turn an insulating sulfide or selenide with moments into a metal, as r²SCAN did GaV₄S₈ in our tests, though most such metals had no gap in HSE06 either.", "r²SCAN can give a metal moments that are too large, or that the real one lacks, and can choose the wrong order."], "caution": "Some of these results are doubtful; see the notes after them.", "values": {"conductivity_W_per_m_K": 6.3, "isotopically_pure_conductivity_W_per_m_K": 6.3, "conductivity_in_100_nm_grains_W_per_m_K": 3.7, "frequency_below_which_heat_is_carried_in_100_nm_grains_cm-1": {"50%": 70, "90%": 159}, "percent_of_heat_by_the_lowest_three_branches_in_100_nm_grains": 79, "lattice_thermal_diffusivity_mm2_per_s": 2.8, "isochoric_heat_capacity_MJ_per_m3_K": 2.26, "heat_carriers": {"median_free_path_nm": 53, "median_speed_km_per_s": 2.9, "median_lifetime_ps": 15, "percent_of_heat_capacity_that_carries_half_the_heat": 0.68}, "frequency_below_which_heat_is_carried_cm-1": {"50%": 51, "90%": 128}, "percent_of_heat_by_frequency_cm-1": {"0 to 20": 10, "20 to 40": 29, "40 to 60": 17, "60 to 80": 21, "80 to 100": 9, "100 to 120": 4, "120 to 140": 2, "140 to 160": 3, "160 to 180": 1, "over 180": 5}, "percent_of_heat_by_branch": {"1": 29, "2": 37, "3": 22, "4": 2, "5": 0, "6": 0, "7 to 42": 10}, "modes_that_carry_the_most_heat": [{"branch": 3, "at": "q = (1/9, 1/9, 1/9)", "equivalent_wavevectors": 8, "frequency_cm-1": 39, "speed_km_per_s": 6.0, "lifetime_ps": 35, "percent_of_heat": 6.9}, {"branch": 1, "at": "q = (1/9, 1/9, 1/9)", "equivalent_wavevectors": 8, "frequency_cm-1": 19, "speed_km_per_s": 2.9, "lifetime_ps": 100, "percent_of_heat": 4.9}, {"branch": 2, "at": "q = (1/9, 1/9, 1/9)", "equivalent_wavevectors": 8, "frequency_cm-1": 19, "speed_km_per_s": 2.9, "lifetime_ps": 100, "percent_of_heat": 4.9}, {"branch": 2, "at": "q = (2/9, 0, 0)", "equivalent_wavevectors": 6, "frequency_cm-1": 24, "speed_km_per_s": 3.1, "lifetime_ps": 120, "percent_of_heat": 4.5}, {"branch": 1, "at": "q = (2/9, 0, 0)", "equivalent_wavevectors": 6, "frequency_cm-1": 24, "speed_km_per_s": 3.1, "lifetime_ps": 120, "percent_of_heat": 4.5}, {"branch": 2, "at": "q = (1/3, 1/9, 1/9)", "equivalent_wavevectors": 24, "frequency_cm-1": 38, "speed_km_per_s": 2.9, "lifetime_ps": 37, "percent_of_heat": 3.6}, {"branch": 2, "at": "q = (2/9, 2/9, 0)", "equivalent_wavevectors": 12, "frequency_cm-1": 33, "speed_km_per_s": 3.1, "lifetime_ps": 55, "percent_of_heat": 3.5}, {"branch": 3, "at": "q = (1/3, 1/9, 1/9)", "equivalent_wavevectors": 24, "frequency_cm-1": 72, "speed_km_per_s": 5.4, "lifetime_ps": 9.4, "percent_of_heat": 3.3}], "heat_capacity_weighted_anharmonic_linewidth_percent_of_frequency": 1.8, "cubic_forces_at_classical_thermal_displacements_percent_of_harmonic": 25, "four_phonon_percent_of_heat_carrying_phonons_scattering": 10, "tunnelling_percent_of_conductivity": 5}, "structure": {"cell": {"a": 9.978}, "sites": [["Cu", "4a", 0, 0, 0], ["Mn", "4c", 0.25, 0.25, 0.25], ["Cr", "16e", 0.6271, 0.6271, 0.6271], ["S", "16e", 0.3854, 0.3854, 0.3854], ["S", "16e", 0.8673, 0.8673, 0.8673]], "relaxed_in": "r²SCAN", "starting_structure": "a calculated one, made by putting other elements into a structure from the Materials Project or the Crystallography Open Database and relaxing it with the learned potential PET-OMat"}, "ground_state": {"method": "r²SCAN", "program": "dft", "energy_above_hull_meV_per_atom": 5, "magnetic_order": "ferromagnetic"}, "notes_on_the_results": {"notes": ["Its phonons live so long that scattering by electrons, which is left out, may well dominate. So the conductivity may be several times too high, and fall too fast with temperature.", "The conductivity would be 11% higher without four-phonon scattering, and 1% lower in the relaxation-time approximation.", "Our own correction for the longest sound waves, which phono3py's mesh samples poorly, gives 14% of the conductivity.", "The grains' walls are taken to scatter every phonon. The conductivity in grains includes 0.28 W/(m K) of tunnelling, which was calculated again with the walls' scattering added to the modes' widths.", "Tunnelling isn't calculated again for the mean values without four-phonon scattering and with one isotope of each element, but is held at 0.29 W/(m K).", "By the fitted force constants, the lowest optical mode at Γ is 124 cm⁻¹, with 69% of its kinetic energy on Cu, 16% on S and 15% on Cr; and the lowest mode of the waves that double the cell, at L, is 70 cm⁻¹, moving the atoms mostly across the wavevector, with 44% of its kinetic energy on S (23% on S1 and 21% on S2) and 39% on Cr. A mode can be low because its atoms are heavy, so these shares needn't show which atom is held most loosely.", "A separate calculation of its harmonic spectrum, by frozen waves, found no imaginary mode at its own wavevectors.", "The remaining notes are on the crystal's structure and ground state.", "The Mn ions lie on a symmetry axis and, by a rough count from the net moment, may have their d level partly filled, and no run started from a Jahn–Teller distortion that alternates from ion to ion. So r²SCAN could have missed a gap that needs such a distortion, or an order of the orbitals or charges.", "The ground state's Fermi level lies about 0.3 eV below a gap of about 0.9 eV, with 1 hole between them for every 14 atoms."]}, "run_times": {"this_property": ["Drawing of randomly displaced supercells: 1 s on 4 vCPUs (AMD EPYC).", "r²SCAN single point, 60 runs (spin-polarised): from 30 s (42 atoms, 24 k-points) to 4.0 min (70 atoms, 50 k-points) on 16 vCPUs (AMD EPYC), summing to 70 min.", "phono3py and FourPhonon, phonon Boltzmann transport with three-phonon scattering and randomly sampled four-phonon processes, after a fit of force constants to given forces (14 atoms, 729 three-phonon q-points): 93 s on 16 vCPUs (AMD EPYC).", "Together these used 19 vCPU-hours."]}}